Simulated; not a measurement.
{"formula": "Hg2InBr", "space_group": "Cmcm", "property": "Bader charges", "method": {"name": "r²SCAN+rVV10, with Bader's analysis of the density", "program": "our DFT code", "known_error": "In our tests on over 100 crystals, our DFT code's and VASP's mean charges of an element differed by 0.01 e in the median, and by about 0.3 e at most, in perchlorates, where our DFT code's match a calculation with all the electrons."}, "notes": ["A Bader charge is not an oxidation state: in a salt it's usually smaller, and in an alloy it also counts how the atoms share the space.", "Our own script averages the atoms' charges, and gives any maximum of the density on a bond between two like atoms of a non-metal or metalloid to those atoms.", "Electrons between the atoms, as in an electride, count as an atom's unless the density has a maximum there.", "The values leave out spin–orbit coupling."], "values": {"mean_charges_e": {"Hg": -0.03, "In": 0.73, "Br": -0.67}, "mean_basin_volumes_Å3": {"Hg": 27.5, "In": 24.8, "Br": 33.3}}, "structure": {"cell": {"a": 4.527, "b": 23.018, "c": 4.341}, "sites": [["Hg", "4c", 0, 0.0574, 0.25], ["Hg", "4c", 0, 0.4416, 0.25], ["In", "4c", 0, 0.8303, 0.25], ["Br", "4c", 0, 0.6996, 0.25]], "relaxed_in": "r²SCAN+rVV10", "starting_structure": "a calculated one from the Alexandria database"}, "ground_state": {"method": "r²SCAN+rVV10", "program": "our DFT code", "energy_above_hull_meV_per_atom": 21, "magnetic_order": "none"}, "run_times": {"this_property": ["Our DFT code, r²SCAN+rVV10 single point with Bader charges (8 atoms, 432 k-points): 7 s on 16 vCPUs (AMD EPYC)."]}}